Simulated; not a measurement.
{"formula": "Pb2(CO3)F2", "space_group": "Pbcn", "property": "effective masses", "method": {"name": "r²SCAN without spin–orbit coupling or phonons, as the bare bands' conductivity masses, averaged over each edge's carriers at 300 K", "program": "The DFT code and BoltzTraP2 26.3.1", "known_error": "Without spin–orbit coupling, masses in compounds of Tl, Pb, Bi, Po or At can be far off, and in our tests on two lead chalcogenides were about four times the measured ones or more."}, "notes": ["A carrier's mass is the harmonic mean over directions.", "The distance to the next band is the least at one k-point, among the states within 0.1 eV of the edge.", "Spin–orbit coupling on its heavy atoms can change the masses markedly.", "Coordinates of k are in the reciprocal axes of the conventional cell.", "The remaining notes are on the crystal's structure and ground state.", "The gap in r²SCAN is typically 20 to 30% too narrow, by our tests.", "With spin–orbit coupling a gap in r²SCAN is usually too narrow, so it needn't be nearer the real one than the gap without."], "values": {"electron_mass_mₑ": 0.96, "electron_masses_by_direction_mₑ": {"along a": 0.71, "along b": 0.87, "along c": 1.7}, "electron_density_of_states_mass_mₑ": 1.6, "effective_density_of_conduction_states_at_300_K_per_cm3": 5.1e+19, "conduction_bottom_at": "near k = (0, 0, 0.3)", "distance_to_the_next_conduction_band_eV": 0.06, "hole_mass_mₑ": 2.2, "hole_masses_by_direction_mₑ": {"along b": 1.6, "along a": 2.2, "along c": 3.8}, "hole_density_of_states_mass_mₑ": 2.1, "effective_density_of_valence_states_at_300_K_per_cm3": 7.8e+19, "valence_top_at": "Γ", "distance_to_the_next_valence_band_eV": 0.11}, "structure": {"cell": {"a": 8.074, "b": 8.341, "c": 6.83}, "sites": [["Pb", "8d", 0.1841, 0.1581, 0.0522], ["C", "4c", 0, 0.5188, 0.25], ["O", "4c", 0, 0.6731, 0.25], ["O", "8d", 0.1302, 0.4417, 0.1943], ["F", "8d", 0.1124, 0.1123, 0.3988]], "relaxed_in": "r²SCAN", "starting_structure": "a calculated one from the Materials Project"}, "ground_state": {"method": "r²SCAN", "program": "dft", "energy_above_hull_meV_per_atom": 0, "magnetic_order": "none"}, "run_times": {"this_property": ["r²SCAN single point with band energies, 6 runs (32 atoms, 24 k-points): from 14 s (bands at 30 k-points) to 53 s (bands at 320 k-points) on 16 vCPUs (AMD EPYC), summing to 3.7 min.", "r²SCAN single point with band energies (32 atoms, 24 k-points, bands at 1 k-point): 15 s on 4 vCPUs (AMD EPYC).", "BoltzTraP2, band interpolation and Boltzmann transport (32 atoms, 8 bands, 578 irreducible k-points): 14 s on 4 vCPUs (AMD EPYC).", "Together these used 61 vCPU-minutes."]}}